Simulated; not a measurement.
{"formula": "Zn4Si2O7(OH)2·H2O", "space_group": "Imm2", "property": "the elastic constants, and the bulk, shear and Young's moduli", "method": {"name": "small strains, starting from the crystal as relaxed in r²SCAN", "program": "our DFT code", "run_in": "r²SCAN", "as_run": ["Our DFT code strained the relaxed crystal, in r²SCAN."], "in_general": "The cell is strained slightly along each independent direction, its atoms are relaxed, and the elastic constants are read from the stresses, in the ground state's own method and magnetic order. The moduli are Hill's means for a dense polycrystal at 0 K. They say how a perfect crystal gives at first, and nothing of when it yields or breaks. Our DFT code, VASP or ABINIT gives the forces and stresses, and our own scripts fit the constants to them. Outside our DFT code they also relax the atoms, and they correct VASP's stress for its cutoff."}, "notes": ["Our DFT code strained the relaxed crystal, in r²SCAN."], "caution": "Some of these results are doubtful; see the notes after them.", "structure": {"cell": {"a": 8.423, "b": 10.719, "c": 5.089}, "sites": [["Zn", "8e", 0.2029, 0.1623, 0], ["H", "4c", 0.3777, 0, 0.1736], ["H", "4c", 0.411, 0, 0.6482], ["Si", "4d", 0, 0.1465, 0.507], ["O", "2a", 0, 0, 0.5937], ["O", "2b", 0, 0.5, 0.027], ["O", "4c", 0.3041, 0, 0.0277], ["O", "4d", 0, 0.165, 0.1911], ["O", "8e", 0.1599, 0.2061, 0.6343]], "relaxed_in": "r²SCAN", "starting_structure": "a measured one from the Crystallography Open Database"}, "values": {"bulk_modulus_in_GPa": null, "shear_modulus_in_GPa": null, "Young's_modulus_in_GPa": null}, "notes_on_the_results": {"notes": ["Stiffness: a strain of about 1% moves atoms by up to 0.18 Å, too far for the stresses to be taken as linear in it, so there are no reliable elastic constants. The crystal is very soft along that motion, or unstable. Atoms of the site H1 move furthest, one of them roughly along [10−2], under the strain ε₂ = −1%, ε₅ = +1.5% (x along a and y in the plane of a and b).", "A linear fit to the stresses all the same gives, in GPa, C₁₁ = 116, C₁₂ = 86.0, C₁₃ = 56.3, C₂₂ = 149, C₂₃ = 57.2, C₃₃ = 119, C₄₄ = 16.6, C₅₅ = 27.8, C₆₆ = 22.0 (atoms relaxed under strains of about 1%, x along a and y in the plane of a and b). Hill's mean of those gives a bulk modulus of 85.6 GPa and a shear modulus of 24.5 GPa. These numbers may be far off, and don't count as results."]}, "run_times": {"this_calculation": ["Our DFT code, r²SCAN relaxation in a fixed cell for the elastic constants, 6 runs (20 atoms, 96 k-points): from 37 s (7 steps) to 1.8 min (15 steps) on 16 vCPUs, summing to 6.3 min."]}}